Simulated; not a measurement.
{"material": "amorphous Ni₆₆W₃₄", "nominal_atomic_percent": {"Ni": 66.0, "W": 34.0}, "how_its_cells_were_made": "The learned potential PET-MAD-S 1.6 cooled 6 melts of about 100 atoms (starting temperature 2000 to 2300 K) at 18 to 160 K/ps, with its pressure corrected to DFT's, to 45% of their starting temperature, and then to 300 K in a few ps. VASP, in r²SCAN at one k-point, without spin, then relaxed each glass's atoms and volume at 0 K. So fast a quench leaves more disorder than a real glass has, and the composition may really crystallise or unmix.", "cell": "Number 4 of 6. One cell's values scatter about the glass's.", "atoms_in_the_cell": {"Ni": 66, "W": 34}, "structure": {"method": "A learned potential's quench, relaxed in r²SCAN by VASP.", "cubic_cell_side_angstrom": 10.751, "positions_angstrom": {"Ni": [[7.86, 2.0, 5.38], [3.78, 10.33, 0.87], [3.29, 9.92, 5.55], [0.99, 7.12, 4.26], [3.95, 2.69, 4.61], [0.33, 2.44, 1.39], [0.02, 0.41, 8.63], [2.54, 1.53, 1.8], [3.37, 5.84, 2.23], [5.47, 7.04, 9.77], [2.76, 0.79, 4.09], [6.42, 0.91, 9.56], [9.39, 6.36, 4.28], [9.61, 10.2, 2.75], [6.88, 7.28, 0.97], [8.34, 9.29, 0.82], [1.59, 2.7, 5.36], [0.84, 5.62, 2.44], [9.96, 2.85, 4.83], [4.4, 4.34, 9.66], [7.45, 5.7, 2.95], [3.81, 8.13, 6.77], [9.65, 1.68, 6.98], [5.46, 4.7, 3.68], [10.54, 4.57, 0.58], [7.99, 3.41, 7.36], [9.22, 6.83, 0.35], [2.25, 8.78, 10.6], [1.45, 8.54, 6.2], [6.12, 7.49, 7.33], [8.83, 1.8, 2.86], [7.17, 6.99, 5.09], [5.38, 7.1, 3.11], [4.07, 3.4, 2.34], [8.81, 1.99, 9.22], [2.07, 9.96, 8.19], [2.83, 2.57, 9.25], [9.46, 0.44, 4.98], [2.19, 7.89, 2.15], [10.65, 6.77, 6.47], [8.01, 4.94, 0.9], [3.95, 8.64, 9.12], [7.13, 1.21, 7.35], [3.74, 9.47, 3.12], [5.96, 9.43, 2.11], [7.32, 5.81, 9.63], [1.11, 2.34, 7.65], [5.08, 2.35, 8.21], [10.13, 8.99, 7.53], [8.79, 2.77, 0.71], [1.36, 9.5, 3.95], [2.1, 6.09, 6.38], [1.67, 7.58, 8.47], [6.5, 3.18, 1.67], [0.36, 2.71, 9.81], [10.21, 6.76, 8.8], [1.14, 10.15, 1.66], [3.28, 6.29, 10.53], [7.17, 0.75, 1.18], [3.26, 7.51, 4.47], [3.98, 0.36, 9.29], [6.38, 2.49, 3.78], [1.63, 3.37, 3.08], [5.75, 3.25, 5.99], [0.45, 4.86, 4.75], [4.41, 7.92, 1.03]], "W": [[9.28, 4.48, 9.28], [0.97, 6.64, 0.16], [4.91, 6.04, 5.66], [5.46, 0.72, 5.44], [5.5, 9.99, 7.67], [0.88, 0.21, 6.16], [1.74, 0.61, 10.36], [3.77, 6.26, 8.17], [6.06, 4.84, 7.77], [9.54, 4.21, 2.8], [6.81, 3.33, 9.97], [9.91, 8.73, 4.99], [10.45, 4.24, 6.95], [7.97, 8.04, 9.19], [10.5, 8.0, 2.24], [7.88, 8.18, 3.13], [3.23, 1.23, 6.86], [7.37, 10.73, 3.77], [4.63, 2.1, 0.22], [8.4, 10.42, 8.89], [2.32, 3.96, 0.64], [3.35, 3.88, 7.05], [1.49, 4.88, 8.91], [10.54, 8.97, 10.15], [5.41, 5.28, 1.01], [7.77, 4.5, 5.12], [5.93, 9.46, 10.44], [0.49, 1.19, 3.44], [9.81, 0.57, 0.44], [5.5, 8.86, 4.92], [2.91, 4.91, 4.41], [4.87, 0.94, 2.68], [8.35, 6.19, 7.07], [7.71, 9.42, 6.36]]}}, "density": {"method": "The volume that VASP's r²SCAN gave after the learned potential's quench.", "known_error": "Against 31 measured amorphous metals it was 3% high on average, and its root-mean-square error in a change was 9%.", "g_per_cm3": 13.5}, "resistivity": {"method": "Calculated by the Kubo–Greenwood formula, in r²SCAN without spin, by our plane-wave PAW DFT code, at 500 eV on a shifted 3×3×3 mesh. The formula's delta function is broadened to a half-width of 0.1 eV at 1/e of its height. The conductivity is averaged over the axes. The structure is VASP's relaxed one, with no thermal motion, so the temperature enters only by the Fermi function. Spin–orbit coupling, localisation beyond the cell, and a real sample's impurities, voids and surfaces are left out.", "known_error": "It narrowly missed our bar on 93 measured amorphous metals with under 40% of Mn, Fe and Co. It was about 10% low on average, and the root-mean-square error of the logarithm was 26% (32% among films), against 53% for one constant. By a split made afterwards, the 71 that are based on transition metals give 21% against 28%, with 83% of clearly different pairs in the right order, where our bar is 85%. All ten that measure over 300 µΩ cm came out at 0.4 to 0.7 of that. Only one of the 93 held nitrogen, and none was a boride or phosphide of an early transition metal.", "cautions": ["Some of these results are doubtful; see the notes after them."], "at_300_k_microohm_cm": 129.0, "at_other_broadenings_microohm_cm": {"0.05 eV": 130.0, "0.2 eV": 127.0, "0.4 eV": 125.0}, "notes_on_the_results": {"cautions": ["In this cell, Bragg reflections are stronger than in most of our glasses, and such partial order can lower the resistivity.", "Among the checked alloys that were calculated at 100 to 200 µΩ cm, one constant did as well as this method (22%), so a small difference from another such alloy may not be real."]}}, "density_of_states": {"method": "Our sums over the same levels, in r²SCAN without spin, by our plane-wave PAW DFT code, each broadened by exp(−x²/s²) with s = 0.15 eV, and counting both spins.", "known_error": "It wasn't checked against measurements. A measured Sommerfeld coefficient is larger than the bare one, by the electrons' coupling to vibrations and spins.", "at_the_fermi_level_per_ev_and_atom": 0.93}, "run_times": ["r²SCAN ground state and Kubo–Greenwood sums in our DFT code (100 atoms): 223 s on 16 vCPUs (AMD EPYC)."]}